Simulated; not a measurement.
{"fragment": "CH2CHCHCCH2", "formula": "C5H6", "face": "PtSi(011)", "about": "Part of a network of reactions for the thermal atomic layer deposition of PtSi on itself. The slab was cut from the crystal at rev-vdW-DF2's lattice (a = 5.657, b = 3.626, c = 5.967 Å), and is 8.2 Å thick, with its lowest 50% of atoms held and Si outermost. In rev-vdW-DF2 it had the lowest surface energy of 37 endings of 9 low-index faces that aren't polar, each in its smallest cell, at chemical potentials midway between those of the film's equilibria with its two neighbouring solids. In rev-vdW-DF2's tests of this slab with Cl, CO and an adatom, a finer k-mesh than the energies' moved an energy of adsorption by up to 0.02 eV (1.4%), and more held layers by 0.11 eV (9.7%), where the percentages are of those energies' mean size.", "method": "Plane-wave PAW DFT. rev-vdW-DF2 made the structures and vibrations, from starts that learned potentials proposed, and r²SCAN+rVV10, optB88-vdW and RPBE are single points on those structures. optB88-vdW is close kin to rev-vdW-DF2, so their agreement shows little, and RPBE has no dispersion, so it binds large fragments too weakly. A star marks what is adsorbed. Each fragment is alone in its cell on a clean face, where a film that grows is crowded and rough. Energies are electronic, with no zero-point energy unless they say so. The slab is Pt48Si48, with its lowest 48 atoms held, in a cell of 1.58 nm² by 25 Å, with a dipole correction. Its k-mesh is 2×2 shifted for structures and 2×2 shifted for energies, which are extrapolated from a Gaussian smearing of 0.2 eV. Each energy had a search for lower electronic states. rev-vdW-DF2's also tested for a magnet, and the other methods have spin only where it found one. Free molecules and solids were relaxed in rev-vdW-DF2 too, in cells and meshes of their own, and each method has one cutoff for them and the slab. Atoms count as bonded within 1.22 times the sum of their covalent radii plus 0.1 Å, and hollows of different stacking aren't told apart. Wavenumbers are with the slab held still, so by the reduced mass the stretch of a bond to one of its atoms is too low, by up to about half where that atom is much the lighter.", "search": "The learned potential PET-MAD relaxed 112 starts, which were made by docking it at random sites. It then tried 96 changes to the lowest. Another learned potential relaxed 144 more starts. DFT relaxed 5 of the proposed structures.", "known_errors": ["Against 9 binding energies of H, O and small molecules on Ru, Rh and Ir, derived from measurements, the mean absolute error was 0.33 eV (29% of the mean size) in rev-vdW-DF2, 0.49 (43%) in r²SCAN+rVV10, 0.33 (29%) in optB88-vdW and 0.29 (25%) in RPBE. In rev-vdW-DF2, all of them were too strong. RPBE's error is mostly that of NH₃ and two alkanes, which it binds too weakly or not at all. In rev-vdW-DF2, 7 differences between them of over 0.2 eV (0.61 on average) were 25% off, and 100% had the right sign. So rev-vdW-DF2 missed our pass mark (0.2 eV and 25%, with differences under 50% off and 85% right in sign). Trends between faces are barely tested. No measured case had a halogen, a precursor or a large ligand, or was on Mo or a compound.", "A random 75 early fragments were searched again, about three times as hard and from another seed. In rev-vdW-DF2 that found a state over 0.1 eV lower (3% of a mean formation energy) in 6 of them, by at most 0.8 eV. The larger ones among them had had about 50 to 65 starts on PET-MAD, where later ones have 112."], "first_starts_that_became_something_else_on_PET-MAD": {"cyclo[C(CH2)CH2CHCH]*": 1}, "adsorption_energy_eV": {"reaction": "CH2CHCHCCH2(g) → CH2CHCHCCH2*", "rev-vdW-DF2": -2.92, "r²SCAN+rVV10": -3.37, "optB88-vdW": -2.93, "RPBE": -2.0, "range": "1.37 eV, 49% of their mean size (0.45 eV without RPBE)", "signs": "agree"}, "formation_energy_eV": {"reaction": "5 CH4(g) → CH2CHCHCCH2* + 7 H2(g)", "rev-vdW-DF2": 4.27, "r²SCAN+rVV10": 4.64, "optB88-vdW": 4.17, "RPBE": 5.55, "range": "1.38 eV, 30% of their mean size (0.47 eV without RPBE)", "signs": "agree"}, "desorption": {"about": "Whole, by detailed balance with an ideal gas, assuming that every collision sticks with no barrier, on 15 sites a nm². It may react sooner. The adsorbate's atoms vibrate harmonically on a rigid slab, with imaginary modes and those under 50 cm⁻¹ raised to that, which understates the entropy of what is loosely bound.", "°C": [200, 300, 400], "rev-vdW-DF2_zero_point_change_on_adsorbing_eV": 0.08, "free_energy_of_adsorption_at_10_Pa_eV": {"rev-vdW-DF2": [-1.45, -1.16, -0.87], "r²SCAN+rVV10": [-1.9, -1.61, -1.32], "optB88-vdW": [-1.46, -1.17, -0.88], "RPBE": [-0.53, -0.24, 0.05]}, "log10_rate_constant_per_s": {"rev-vdW-DF2": [-11.4, -6.2, -2.6], "r²SCAN+rVV10": [-16.2, -10.2, -5.9], "optB88-vdW": [-11.6, -6.3, -2.7], "RPBE": [-1.7, 1.8, 4.3], "range": [14.5, 12.0, 10.2], "range_without_RPBE": [4.8, 4.0, 3.3]}}, "in_rev-vdW-DF2": {"bonded": "C to 1 Si (×2)", "bonds_to_the_slab_Å": {"C4–Si(s)": [1.89], "C9–Si(s)": [1.92]}, "own_bonds_Å": {"C1–C4": 1.34, "C4–C5": 1.48, "C5–C7": 1.35, "C7–C9": 1.49}, "bader_charge_e": -1.18, "bader_charges_e": {"C1": -0.03, "C4": -0.68, "C5": -0.03, "C7": -0.02, "C9": -0.62}, "work_function_eV": {"clean": 5.07, "with_it": 4.68}, "largest_move_of_a_slab_atom_Å": 0.07, "wavenumbers_cm-1": "53 72 114 170 220 266 346 405 467 570 597 690 730 778 878 929 941 968 1081 1094 1131 1228 1350 1391 1403 1570 1606 2953 3009 3012 3026 3057 3094", "poses_and_their_eV_above_it_on_the_structures_mesh": [["C to 1 Si (×2)", 0.0], ["C to 1 Si (×2)", 0.03], ["C to 1 Si (×3)", 0.44]], "structure_Å": "C1 0.00 0.00 2.67; H2 -0.03 -1.03 2.31; H3 0.03 0.14 3.76; C4 0.02 1.04 1.83; C5 0.04 2.45 2.28; H6 -0.93 2.87 2.59; C7 1.11 3.28 2.29; H8 0.93 4.32 2.60; C9 2.50 2.97 1.84; H10 3.24 3.62 2.32; H11 2.78 1.92 2.00; Si(s) 0.07 0.76 -0.04; Si(s) 2.51 3.29 -0.05"}, "run_times": ["a search for a fragment's poses with the learned potential PET-MAD (107 atoms): 625 s on 16 vCPUs (AMD EPYC).", "relaxations with a learned potential, and not DFT (107 atoms): 31 s on one shared H100.", "rev-vdW-DF2 relaxation of a slab, 6 runs (96 to 107 atoms): 43 to 308 s each on 16 vCPUs (AMD EPYC).", "rev-vdW-DF2 single point on a slab, with a search for lower electronic states, 3 runs (96 to 107 atoms): 25 to 295 s each on 16 vCPUs (AMD EPYC).", "r²SCAN+rVV10 single point on a slab, with a search for lower electronic states, 2 runs (96 to 107 atoms): 137 to 139 s each on 16 vCPUs (AMD EPYC).", "optB88-vdW single point on a slab, with a search for lower electronic states, 2 runs (96 to 107 atoms): 42 to 50 s each on 16 vCPUs (AMD EPYC).", "RPBE single point on a slab, with a search for lower electronic states, 2 runs (96 to 107 atoms): 25 to 34 s each on 16 vCPUs (AMD EPYC).", "rev-vdW-DF2 force constants of an adsorbate by finite differences in the DFT code, 2 runs (107 atoms): 544 to 767 s each on 16 vCPUs (AMD EPYC)."]}